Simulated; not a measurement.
{"material": "amorphous SiO₂/largely crystalline HfO₂ with an oxide layer of 75% Ag and 25% Sr", "family": "dipole layers between amorphous silica and largely crystalline hafnia", "design": {"dopant": "Ag", "codopant": "Sr", "share": 25}, "added_cations_1e14_per_cm2": {"Ag": 5.44, "Sr": 1.81}, "method": "Learned potentials made this structure. NEP89 quenched the two films, and PET-MAD relaxed them, and then, with every mass set to 25 u, melted the middle of the stack at 5000 K, held it at 3200 K for 4.5 ps, cooled it to 1400 K in 9 ps and then to 100 K, and relaxed it. r²SCAN at 500 eV (PAW, Γ point, dipole correction) then relaxed it for up to 12 steps, towards 0.12 eV/Å. Atoms tagged 0 stayed where the potentials put them, and those tagged 2 moved as one body. The undoped stacks' and crystalline oxides' values were calculated beforehand in the DFT code, with the same PAW files. A threshold shift is the vacuum step of a blank, which is the same stack with a layer of HfO₂, less this stack's.", "check_against_measurements": "This method missed its check: for six elements, differences between mean shifts were 0.32 V off, where 0.25 was allowed and predicting no change gives 0.44. That supports a large change's direction, and not its size. The other quantities are unchecked. No measured shift was compared for Ag. Measured with Sr alone, in other stacks: the most negative of five caps of unknown dose (Kirsch et al., Applied Physics Letters, 2008), whose shifts were 0.25 to 0.6 V in size (Sivasubramani et al., VLSI Symposium 2007).", "limits": "There is no silicon channel, gate metal or fixed charge, and the layer was put at the interface by hand. The potentials have no explicit long-range electrostatics. PET-MAD's energies favour large dipoles more than r²SCAN's do, so it probably exaggerates differences between layers. The slab's free faces can set its gap. The melt's height is fixed by an assumed volume for each oxide, which the added thickness mostly repeats.", "note": "This is one small glass. Its step scatters from glass to glass by 0.6 to 1.2 V, depending on the layer, so only the mean of many is a prediction. A state's shares are as the DFT code divides it among the atoms, and another division would give other shares.", "zero_of_the_shifts": "The blank only adds HfO₂ to HfO₂, which should shift nothing, yet its vacuum step lies 0.26 ± 0.05 V from that of the stack with no layer, for an unknown cause. So the zero of these shifts is unsure by about that much, and those from the blank were mostly more negative than the measured ones.", "threshold_shift_of_all_cells_V": {"mean": -1.051, "standard_error": 0.075, "cells": 123, "mean_from_the_stack_with_no_layer": -0.787}, "r2SCAN": {"vacuum_step_hafnia_less_silica_eV": -1.112, "slab_gap_eV": 1.806, "highest_filled_state_shares": {"O": 0.5, "Si": 0.02, "Hf": 0.02, "Ag": 0.46, "Sr": 0.0}, "lowest_empty_state_shares": {"O": 0.35, "Si": 0.01, "Hf": 0.03, "Ag": 0.6, "Sr": 0.01}, "threshold_shift_V": -1.274, "largest_force_left_eV_per_angstrom": 0.08, "dopants": {"Ag": {"effective_coordination_number": 2.5, "oxygen_bond_angstrom": 2.216, "share_of_its_oxygens_on_Si": 0.45, "share_of_its_oxygens_on_Hf": 0.55}, "Sr": {"effective_coordination_number": 4.69, "oxygen_bond_angstrom": 2.466, "share_of_its_oxygens_on_Si": 0.55, "share_of_its_oxygens_on_Hf": 0.45}}, "Si_O_Si_bridges": 43, "oxygens_on_one_Si": 10, "O_O_bonds": 0}, "structure_from_the_learned_potentials": {"cell_angstrom": [10.5, 10.5, 29.0], "elements": "O Si Si Si O O O Si O O O Si Si O Si O Si Si Si O Si O O Si O O O Si Si O O O O O Si O O Si O O Si O O O O Si O O Si O O O O Si O Si O O O Si Si O O Si O O O O O O O O Hf O O Hf O O O O Hf O O Hf Hf O Hf O O O Hf O Hf O O O O O Hf O Hf O O O Hf O O Hf O O Hf Hf O O Hf O O O O Hf Hf O O O O Hf O Hf O O Hf O O O Hf O O O Hf O Hf O O Hf Ag Ag Ag Sr O O O O Ag Sr O Ag Ag", "tags": "1110001111100100011011100101100111000101100000110010101100000111001000012121221112122112221111122121211122121111212222112211112222121122222211211111111111111", "positions_angstrom": [[8.788, 1.874, 15.507], [3.749, 4.576, 11.538], [6.812, 6.858, 9.273], [1.159, 3.825, 6.208], [6.919, 7.622, 6.224], [6.469, 1.469, 6.446], [10.477, 4.249, 10.178], [0.561, 4.203, 11.699], [0.312, 2.685, 12.205], [8.376, 1.951, 11.255], [1.846, 9.778, 10.586], [8.874, 3.632, 6.534], [10.361, 4.846, 8.709], [5.73, 1.426, 13.259], [3.841, 4.795, 6.012], [1.033, 4.197, 7.795], [7.846, 0.888, 7.123], [7.39, 0.979, 10.358], [3.441, 9.872, 10.465], [4.77, 3.497, 5.613], [5.003, 7.526, 11.721], [10.23, 0.536, 10.721], [1.469, 10.119, 17.732], [8.081, 8.376, 7.108], [1.217, 0.791, 8.445], [4.387, 6.022, 12.08], [1.856, 8.238, 7.626], [8.864, 0.416, 14.782], [0.689, 10.369, 9.66], [8.982, 2.022, 6.827], [10.392, 9.069, 9.078], [10.248, 5.313, 12.517], [6.141, 7.402, 10.64], [5.716, 8.449, 12.921], [2.26, 1.358, 7.342], [3.602, 4.779, 7.611], [3.718, 9.927, 8.836], [9.771, 1.472, 11.958], [2.317, 4.683, 5.42], [5.978, 1.777, 10.525], [5.016, 1.773, 11.871], [7.567, 8.204, 8.667], [1.594, 2.268, 6.194], [10.159, 4.002, 5.582], [4.715, 6.122, 5.691], [6.066, 3.047, 6.496], [4.377, 3.26, 12.239], [7.264, 10.104, 11.316], [0.318, 7.854, 8.102], [0.245, 6.421, 8.875], [2.879, 9.871, 15.473], [8.157, 9.908, 6.567], [1.336, 1.58, 16.053], [4.162, 3.597, 8.554], [2.148, 4.595, 11.76], [7.198, 9.294, 12.767], [7.372, 3.883, 5.972], [3.384, 2.216, 8.155], [7.768, 0.681, 8.708], [3.17, 9.232, 7.459], [5.41, 7.195, 6.7], [4.064, 4.27, 9.993], [7.894, 5.83, 9.746], [2.353, 0.427, 16.525], [5.585, 6.609, 8.216], [2.811, 0.039, 6.566], [9.678, 0.632, 13.341], [9.612, 7.793, 6.981], [8.996, 4.578, 7.856], [4.389, 8.449, 6.768], [5.712, 3.369, 8.068], [8.244, 8.076, 12.751], [4.108, 10.47, 23.151], [4.069, 8.966, 19.165], [5.58, 10.471, 21.766], [5.669, 8.499, 18.03], [2.815, 8.727, 23.524], [8.1, 6.969, 21.572], [9.279, 8.947, 18.938], [6.943, 8.652, 19.918], [0.537, 5.296, 17.97], [8.103, 3.47, 21.573], [6.925, 1.763, 19.965], [4.108, 3.47, 23.154], [6.692, 5.223, 22.058], [4.14, 1.625, 19.894], [2.7, 3.266, 19.435], [5.575, 6.971, 21.764], [0.009, 1.72, 23.574], [0.008, 8.721, 23.577], [5.428, 1.814, 18.441], [9.582, 6.808, 17.6], [8.303, 3.546, 19.341], [9.212, 1.558, 18.723], [3.574, 0.957, 17.552], [2.854, 10.471, 21.566], [5.256, 8.719, 23.58], [1.986, 5.257, 19.748], [9.36, 3.47, 23.155], [9.496, 5.233, 19.644], [1.441, 5.224, 22.052], [1.581, 1.624, 19.989], [1.588, 7.243, 17.968], [1.375, 5.223, 16.22], [1.445, 1.722, 22.051], [0.324, 6.973, 21.762], [9.494, 10.029, 16.017], [6.695, 1.72, 22.06], [6.914, 5.147, 19.771], [6.824, 3.268, 17.945], [8.394, 6.982, 19.337], [0.051, 8.621, 17.195], [5.58, 3.471, 21.767], [6.982, 6.918, 17.893], [1.444, 8.723, 22.05], [0.329, 10.472, 21.761], [0.006, 5.222, 23.577], [5.253, 5.222, 23.58], [1.688, 8.804, 20.032], [10.176, 2.156, 17.028], [9.358, 6.971, 23.154], [8.106, 10.464, 21.574], [4.328, 3.698, 18.285], [1.172, 3.31, 18.162], [6.104, 5.009, 15.885], [8.028, 10.456, 19.435], [2.852, 3.473, 21.57], [9.362, 10.468, 23.153], [8.066, 5.223, 23.528], [8.069, 1.723, 23.529], [2.724, 0.025, 19.446], [2.812, 5.226, 23.523], [6.462, 10.499, 18.073], [3.841, 8.456, 11.129], [6.693, 8.721, 22.057], [2.848, 6.98, 21.568], [0.327, 3.473, 21.762], [2.816, 1.723, 23.523], [4.105, 6.972, 23.152], [5.256, 1.72, 23.58], [2.872, 7.221, 19.458], [0.702, 7.95, 15.504], [8.066, 8.72, 23.53], [5.814, 5.114, 17.864], [6.075, 3.179, 14.628], [0.445, 5.263, 14.46], [8.443, 5.354, 15.827], [9.387, 7.032, 11.024], [7.508, 10.138, 14.16], [9.362, 3.956, 17.437], [4.401, 6.585, 18.246], [5.198, 8.452, 16.184], [9.608, 7.83, 14.272], [2.962, 7.348, 15.814], [3.922, 0.644, 11.346], [4.756, 0.045, 14.658], [6.49, 7.108, 14.931]]}, "structure_after_r2SCAN": {"cell_angstrom": [10.5, 10.5, 29.0], "elements": "O Si Si Si O O O Si O O O Si Si O Si O Si Si Si O Si O O Si O O O Si Si O O O O O Si O O Si O O Si O O O O Si O O Si O O O O Si O Si O O O Si Si O O Si O O O O O O O O Hf O O Hf O O O O Hf O O Hf Hf O Hf O O O Hf O Hf O O O O O Hf O Hf O O O Hf O O Hf O O Hf Hf O O Hf O O O O Hf Hf O O O O Hf O Hf O O Hf O O O Hf O O O Hf O Hf O O Hf Ag Ag Ag Sr O O O O Ag Sr O Ag Ag", "tags": "1110001111100100011011100101100111000101100000110010101100000111001000012121221112122112221111122121211122121111212222112211112222121122222211211111111111111", "positions_angstrom": [[8.581, 1.85, 15.186], [3.649, 4.492, 11.532], [6.811, 6.849, 9.273], [1.159, 3.825, 6.208], [6.919, 7.622, 6.224], [6.469, 1.469, 6.446], [10.474, 4.129, 10.115], [0.454, 4.163, 11.659], [0.137, 2.686, 12.25], [8.238, 1.918, 11.251], [1.784, 9.818, 10.603], [8.874, 3.632, 6.534], [10.361, 4.846, 8.709], [5.734, 1.337, 13.154], [3.841, 4.795, 6.012], [1.033, 4.197, 7.795], [7.846, 0.888, 7.123], [7.292, 0.956, 10.313], [3.377, 9.792, 10.445], [4.77, 3.497, 5.613], [4.853, 7.44, 11.637], [10.164, 0.636, 10.61], [1.274, 10.007, 17.379], [8.081, 8.376, 7.108], [1.217, 0.791, 8.445], [4.264, 5.948, 12.081], [1.856, 8.238, 7.626], [8.703, 0.344, 14.592], [0.654, 10.396, 9.644], [8.982, 2.022, 6.827], [10.392, 9.069, 9.078], [10.124, 5.338, 12.358], [6.024, 7.313, 10.6], [5.48, 8.474, 12.781], [2.26, 1.358, 7.342], [3.602, 4.779, 7.611], [3.718, 9.927, 8.836], [9.653, 1.453, 11.905], [2.317, 4.683, 5.42], [5.868, 1.743, 10.439], [4.95, 1.693, 11.814], [7.567, 8.204, 8.667], [1.594, 2.268, 6.194], [10.159, 4.002, 5.582], [4.715, 6.122, 5.691], [6.066, 3.047, 6.496], [4.241, 3.137, 12.185], [7.15, 10.047, 11.208], [0.318, 7.854, 8.102], [0.245, 6.421, 8.875], [2.667, 9.729, 15.1], [8.157, 9.908, 6.567], [1.14, 1.45, 15.685], [4.162, 3.597, 8.554], [2.05, 4.516, 11.752], [6.991, 9.223, 12.637], [7.372, 3.883, 5.972], [3.384, 2.216, 8.155], [7.768, 0.681, 8.708], [3.17, 9.232, 7.459], [5.41, 7.195, 6.7], [4.013, 4.264, 9.988], [7.936, 5.875, 9.756], [2.152, 0.289, 16.151], [5.585, 6.609, 8.216], [2.811, 0.039, 6.566], [9.564, 0.459, 13.176], [9.612, 7.793, 6.981], [8.996, 4.578, 7.856], [4.389, 8.449, 6.768], [5.712, 3.369, 8.068], [7.946, 7.928, 12.611], [3.85, 10.304, 22.788], [3.832, 8.815, 18.821], [5.322, 10.306, 21.403], [5.439, 8.335, 17.691], [2.557, 8.562, 23.16], [7.842, 6.804, 21.208], [9.025, 8.787, 18.618], [6.69, 8.493, 19.562], [0.33, 5.129, 17.646], [7.845, 3.305, 21.21], [6.664, 1.598, 19.603], [3.85, 3.305, 22.79], [6.434, 5.058, 21.694], [3.903, 1.468, 19.532], [2.47, 3.1, 19.082], [5.317, 6.806, 21.4], [-0.249, 1.554, 23.211], [-0.25, 8.556, 23.213], [5.194, 1.665, 18.072], [9.395, 6.642, 17.313], [8.075, 3.373, 18.987], [8.976, 1.405, 18.436], [3.368, 0.816, 17.182], [2.596, 10.306, 21.202], [4.998, 8.554, 23.216], [1.741, 5.1, 19.38], [9.102, 3.305, 22.791], [9.244, 5.049, 19.324], [1.183, 5.059, 21.689], [1.341, 1.456, 19.626], [1.395, 7.124, 17.622], [1.331, 5.097, 15.984], [1.187, 1.557, 21.687], [0.066, 6.808, 21.398], [9.356, 10.097, 15.905], [6.437, 1.555, 21.696], [6.665, 4.988, 19.422], [6.597, 3.117, 17.582], [8.154, 6.804, 18.997], [-0.131, 8.477, 16.981], [5.322, 3.306, 21.403], [6.764, 6.76, 17.544], [1.186, 8.558, 21.686], [0.071, 10.307, 21.397], [-0.252, 5.056, 23.213], [4.995, 5.056, 23.216], [1.431, 8.659, 19.662], [9.995, 1.934, 16.734], [9.1, 6.806, 22.79], [7.848, 10.299, 21.21], [4.095, 3.544, 17.954], [0.951, 3.125, 17.808], [5.856, 4.921, 15.59], [7.772, 10.304, 19.081], [2.594, 3.308, 21.206], [9.104, 10.303, 22.789], [7.808, 5.058, 23.164], [7.811, 1.558, 23.165], [2.504, -0.126, 19.09], [2.554, 5.061, 23.16], [6.227, 10.341, 17.711], [3.658, 8.292, 10.982], [6.435, 8.556, 21.693], [2.59, 6.815, 21.204], [0.069, 3.308, 21.398], [2.558, 1.558, 23.159], [3.847, 6.807, 22.788], [4.998, 1.555, 23.216], [2.648, 7.081, 19.115], [0.43, 7.863, 15.238], [7.808, 8.555, 23.166], [5.563, 4.964, 17.553], [6.044, 3.03, 14.514], [0.258, 5.152, 14.312], [8.193, 5.018, 15.469], [9.407, 7.18, 10.982], [7.374, 10.01, 14.037], [9.174, 3.772, 17.11], [4.186, 6.445, 17.938], [4.985, 8.288, 15.845], [9.22, 7.603, 14.198], [2.746, 7.224, 15.441], [3.918, 0.492, 11.368], [4.624, -0.025, 14.497], [6.425, 6.975, 14.677]]}, "run_times": ["melt and quench of 2 cells with the learned potential PET-MAD, 64 runs (157 atoms): 2,708 to 5,599 s each on 4 vCPUs (AMD EPYC, Intel Xeon).", "r²SCAN relaxation, 125 runs (157 atoms): 108 to 845 s each on 16 vCPUs (AMD EPYC, Intel Xeon).", "HSE06 single point, 4 runs (157 atoms): 424 to 968 s each on 16 vCPUs (AMD EPYC, Intel Xeon)."]}